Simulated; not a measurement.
{"formula": "Hg2Ge2AsP3", "space_group": "C2", "property": "surface energy and work function", "of": {"face": "(0 0 1)", "terminations": ["half a plane of As, with Hg at 0.68 Å beneath it as cut", "half a plane of As, with Hg at 0.68 Å beneath it as cut"]}, "method": {"name": "r²SCAN on a slab", "program": "dft", "known_error": "In our r²SCAN tests, work functions were 0.2 eV too low on average and up to 0.7 (37 faces of 16 crystals), and five elements' mean surface energies within 21% of measurement; compounds' are untested."}, "notes": ["The surface stress is rough: in our test on one face of a metal, it went from 0.8 to 1.9 N/m with the mesh and the thickness.", "The cut leaves half of one plane on each side, and a face that ends in a whole plane can have very different values.", "The cut breaks 5.6 Hg–P (2.56 Å), 2.8 Ge–As (2.43 Å) and 2.8 Hg–As (2.65 Å) bonds per nm², for the two new faces together.", "The slab's two sides end in the same planes, but their atoms may lie differently, so its energy and stress are their means, and any pair of numbers has one for each.", "The slab is bare and stoichiometric. A learned potential (PET-OMat) chose its cut and starting positions, from which r²SCAN relaxed it, with its middle held. A reconstruction may have been missed, and no other thickness was tried.", "The values leave out spin–orbit coupling.", "The remaining notes are on the crystal's structure and ground state.", "The ground state's two gaps alone don't show whether spin–orbit coupling has inverted the bands."], "caution": "Some of these results are doubtful; see the notes after them.", "values": {"mean_surface_energy_J_per_m2": 0.57, "work_function_eV": null, "mean_tensile_surface_stress_averaged_over_directions_N_per_m": 1.7, "outer_atoms_move_out_from_slab_middle_A": [{"As": -0.23}, {"As": -0.21}]}, "structure": {"cell": {"a": 12.421, "b": 5.773, "c": 5.803, "beta": 117.37}, "sites": [["Hg", "4c", 0.1303, 0, 0.8684], ["Ge", "4c", 0.1263, 0.4854, 0.38], ["As", "2a", 0, 0.7164, 0], ["P", "2b", 0, 0.2701, 0.5], ["P", "4c", 0.2494, 0.2365, 0.282]], "relaxed_in": "r²SCAN", "starting_structure": "a calculated one from the Open Quantum Materials Database", "slab": {"atoms": 48, "thickness_A": 15.5, "surface_cell": {"a": 6.85, "b": 10.66, "gamma": 79.3}}}, "ground_state": {"method": "r²SCAN", "program": "dft", "energy_above_hull_meV_per_atom": 22, "magnetic_order": "none"}, "notes_on_the_results": {"notes": ["The crystal has next to no gap, but the slab has one of 0.40 eV, and its Fermi level is taken at the middle of that. So its levels are unreliable, and aren't given as values.", "Relaxing forms new As–P bonds of 2.45 Å.", "It moves As atoms by up to 1.2 Å, so the values are of a face that has rearranged, and may no longer end as it was cut.", "Another cut of this face gives 0.64 J/m², as the mean of its two sides.", "Another cut of this face, which the learned potential puts about as low or lower, wasn't calculated to the end or failed a check.", "The remaining notes are on the crystal's structure and ground state.", "In r²SCAN, a gap as narrow as this crystal's is often half the real one, or less."]}, "run_times": {"this_property": ["The learned potential PET-OMat, first guess at the structure, which DFT may not use (8 atoms): 12 s on 4 vCPUs (AMD EPYC).", "The learned potential PET-OMat, screening and relaxations of candidate slabs, 3 runs (at most 112 atoms): from 78 s (1 face) to 4.3 min (15 faces) on 16 vCPUs (AMD EPYC), summing to 7.0 min.", "r²SCAN relaxation in a fixed cell, 8 runs (cell with vacuum): from 64 s (24 atoms, 42 k-points, 6 steps) to 3.0 min (48 atoms, 28 k-points, 11 steps) on 16 vCPUs (AMD EPYC), summing to 15 min.", "r²SCAN single point, 16 runs: from 31 s (8 atoms, 1,040 k-points) to 2.0 min (48 atoms, 48 k-points, cell with vacuum) on 16 vCPUs (AMD EPYC), summing to 18 min.", "r²SCAN single point with band energies, 4 runs (48 atoms, cell with vacuum): from 2.0 min (50 k-points, bands at 18 k-points) to 2.6 min (48 k-points, bands at 17 k-points) on 16 vCPUs (AMD EPYC), summing to 9.3 min.", "Together these used 13 vCPU-hours.", "These runs were for 8 cuts of its faces together."]}}